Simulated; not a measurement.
{"formula": "Cs2MgSn", "space_group": "Cmcm", "property": "spin–orbit splittings at the band edges", "method": {"name": "r²SCAN with spin–orbit coupling", "program": "dft", "known_error": "In our tests on 11 semiconductors with no atom heavier than tellurium, r²SCAN's split-off energies were typically 5% under the measured ones (in Carrier and Wei, arXiv:cond-mat/0403409), while its gaps are usually too narrow, and its spin splittings have had only one test against measurement (Sakano et al., arXiv:1205.3005)."}, "notes": ["The bands, and so the gap, were made self-consistent with spin–orbit coupling, with no atom moved.", "The crystal has an inversion, which with time reversal keeps every level twofold, so no band's spins are split."], "structure": {"cell": {"a": 12.172, "b": 9.125, "c": 6.924}, "sites": [["Cs", "8g", 0.1675, 0.3635, 0.25], ["Mg", "4a", 0, 0, 0], ["Sn", "4c", 0, 0.761, 0.25]], "relaxed_in": "r²SCAN", "starting_structure": "a calculated one from the Alexandria database"}, "values": {"r²SCAN_gap_without_the_coupling_eV": 0.54, "r²SCAN_gap_with_the_coupling_eV": 0.55, "valence_top_at": "Γ", "conduction_bottom_at": "Γ", "valence_spin_splitting_meV": 0, "valence_spin_splitting_coefficient_α_eV_Å": 0, "conduction_spin_splitting_meV": 0, "conduction_spin_splitting_coefficient_α_eV_Å": 0}, "ground_state": {"method": "r²SCAN", "program": "dft", "energy_above_hull_meV_per_atom": 0, "magnetic_order": "none"}, "notes_on_the_results": {"notes": ["Without the coupling, neither edge is a threefold level that lies clear of the other bands, so no split-off energy is given.", "The remaining notes are on the crystal's structure and ground state.", "At its size, the gap in r²SCAN is typically 20 to 40% too narrow, by our tests, and can be under half the real one."]}, "run_times": {"this_property": ["r²SCAN+SOC single point with band energies (8 atoms, 36 k-points, with a search for the band edges over many further k-points): 17 s on 16 vCPUs (Intel Xeon)."]}}